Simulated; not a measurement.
{"series": "Ions by the loss of Cl from MCl3I, in the gas", "what_changes": "the central atom, M", "about": "These values are gathered from the members' own records, and the series may have further members that aren't given here. A pair of members is compared in the methods that have both. The methods disagree on it if two put it in opposite orders, each by more than any stated margin, and it's otherwise too close to tell if one is within that margin. Signs are counted likewise. A percentage is null where the mean size is within the margin. Agreement between methods doesn't show that they're right.", "quantities": [{"quantity": "the threshold at 0 K of dissociative attachment, with the electron on what is lost, in eV", "methods_and_checks": ["A threshold is the least energy that an electron has to bring for the parts at rest, with no barrier or resonance calculated, and a negative one means that the step gives out energy. Single points in PySCF, in a triple-zeta basis with diffuse functions (quadruple zeta for CCSD(T)), on ωB97X-D3(BJ) structures, with a shared spin–orbit shift and, unless the value is vertical, zero-point energy. A member may never have been made. Each ion has the lowest form that any start reached. Other isomers weren't searched for, and may lie lower. Thresholds of attachment aren't checked against measurements."], "members": [{"member": "e⁻ + TiCl3I → TiCl2I + Cl⁻", "note": "ωB97M-V is 0.46 eV from CCSD(T) for this value, so the main value is unsure. CCSD(T) is unsure, since its triples move it by 0.69 eV for this value.", "ωB97M-V": 0.02, "PBE0-D3(BJ)": 0.28, "r²SCAN-D4": 0.59, "B2GP-PLYP-D3(BJ)": 0.59, "CCSD(T)": 0.48}, {"member": "e⁻ + ZrCl3I → ZrCl2I + Cl⁻", "ωB97M-V": 1.25, "PBE0-D3(BJ)": 1.33, "r²SCAN-D4": 1.36, "B2GP-PLYP-D3(BJ)": 1.43, "CCSD(T)": 1.36}, {"member": "e⁻ + HfCl3I → HfCl2I + Cl⁻", "ωB97M-V": 1.63, "PBE0-D3(BJ)": 1.66, "r²SCAN-D4": 1.67, "B2GP-PLYP-D3(BJ)": 1.75, "CCSD(T)": 1.67}, {"member": "e⁻ + VCl3I → VCl2I + Cl⁻", "note": "ωB97M-V is 0.48 eV from CCSD(T) for this value, so the main value is unsure. CCSD(T) is unsure, since its triples move it by 0.81 eV for this value.", "ωB97M-V": -0.73, "PBE0-D3(BJ)": -0.45, "r²SCAN-D4": -0.06, "B2GP-PLYP-D3(BJ)": 0.04, "CCSD(T)": -0.24}, {"member": "e⁻ + TaCl3I → TaCl2I + Cl⁻", "note": "The singlet of TaCl2I lies too close to its triplet to be sure of its spin.", "ωB97M-V": 0.84, "PBE0-D3(BJ)": 0.92, "r²SCAN-D4": 0.96, "B2GP-PLYP-D3(BJ)": 1.02, "CCSD(T)": 0.86}, {"member": "e⁻ + MoCl3I → MoCl2I + Cl⁻", "ωB97M-V": -0.24, "PBE0-D3(BJ)": -0.04, "r²SCAN-D4": 0.13, "B2GP-PLYP-D3(BJ)": 0.07, "CCSD(T)": -0.12}, {"member": "e⁻ + CCl3I → CCl2I + Cl⁻", "ωB97M-V": -0.69, "PBE0-D3(BJ)": -0.77, "r²SCAN-D4": -0.9, "B2GP-PLYP-D3(BJ)": -0.72, "CCSD(T)": -0.66}, {"member": "e⁻ + SiCl3I → SiCl2I + Cl⁻", "ωB97M-V": 1.02, "PBE0-D3(BJ)": 0.9, "r²SCAN-D4": 0.82, "B2GP-PLYP-D3(BJ)": 0.95, "CCSD(T)": 1.01}, {"member": "e⁻ + GeCl3I → GeCl2I + Cl⁻", "ωB97M-V": 0.07, "PBE0-D3(BJ)": 0.08, "r²SCAN-D4": 0.0, "B2GP-PLYP-D3(BJ)": 0.14, "CCSD(T)": 0.19}, {"member": "e⁻ + SnCl3I → SnCl2I + Cl⁻", "ωB97M-V": -0.09, "PBE0-D3(BJ)": -0.11, "r²SCAN-D4": -0.18, "B2GP-PLYP-D3(BJ)": -0.09, "CCSD(T)": -0.01}], "agreement": {"margin": 0.05, "all methods": {"on_each_member's_sign": {"agree": 5, "disagree": 1, "too_close_to_tell": 4}, "on_each_pair's_order": {"agree": 38, "disagree": 4, "too_close_to_tell": 3}}, "PBE0-D3(BJ) against ωB97M-V": {"on_each_member's_sign": {"agree": 8, "disagree": 0, "too_close_to_tell": 2}, "on_each_pair's_order": {"agree": 41, "disagree": 1, "too_close_to_tell": 3}, "mean_difference": 0.072, "mean_absolute_difference_as_percent_of_the_mean_size": 17.6, "mean_absolute_difference_in_changes_between_members_as_percent_of_their_mean_size": 16.7}, "r²SCAN-D4 against ωB97M-V": {"on_each_member's_sign": {"agree": 7, "disagree": 1, "too_close_to_tell": 2}, "on_each_pair's_order": {"agree": 39, "disagree": 4, "too_close_to_tell": 2}, "mean_difference": 0.131, "mean_absolute_difference_as_percent_of_the_mean_size": 37.2, "mean_absolute_difference_in_changes_between_members_as_percent_of_their_mean_size": 37.0}, "B2GP-PLYP-D3(BJ) against ωB97M-V": {"on_each_member's_sign": {"agree": 7, "disagree": 1, "too_close_to_tell": 2}, "on_each_pair's_order": {"agree": 39, "disagree": 3, "too_close_to_tell": 3}, "mean_difference": 0.21, "mean_absolute_difference_as_percent_of_the_mean_size": 35.0, "mean_absolute_difference_in_changes_between_members_as_percent_of_their_mean_size": 31.2}, "CCSD(T) against ωB97M-V": {"on_each_member's_sign": {"agree": 8, "disagree": 0, "too_close_to_tell": 2}, "on_each_pair's_order": {"agree": 43, "disagree": 0, "too_close_to_tell": 2}, "mean_difference": 0.146, "mean_absolute_difference_as_percent_of_the_mean_size": 22.5, "mean_absolute_difference_in_changes_between_members_as_percent_of_their_mean_size": 18.9}}}, {"quantity": "the threshold at 0 K of dissociative ionisation, in eV", "methods_and_checks": ["A threshold is the least energy that an electron has to bring for the parts at rest, with no barrier or resonance calculated, and a negative one means that the step gives out energy. Single points in PySCF, in a triple-zeta basis with diffuse functions (quadruple zeta for CCSD(T)), on ωB97X-D3(BJ) structures, with a shared spin–orbit shift and, unless the value is vertical, zero-point energy. A member may never have been made. Each ion has the lowest form that any start reached. Other isomers weren't searched for, and may lie lower. The check that follows covers only the members that are marked as within it. On 16 measured thresholds of dissociative ionisation (of halomethanes, three hydrides and three carbonyls), ωB97M-V is off by a mean of 0.25 eV (2.1%), which passes the limit of 3% that was set beforehand, as do its trends."], "members": [{"member": "e⁻ + TiCl3I → TiCl2I⁺ + Cl + 2 e⁻", "ωB97M-V": 12.57, "PBE0-D3(BJ)": 12.52, "r²SCAN-D4": 12.56, "B2GP-PLYP-D3(BJ)": 12.45, "CCSD(T)": 12.52}, {"member": "e⁻ + ZrCl3I → ZrCl2I⁺ + Cl + 2 e⁻", "ωB97M-V": 12.6, "PBE0-D3(BJ)": 12.5, "r²SCAN-D4": 12.54, "B2GP-PLYP-D3(BJ)": 12.56, "CCSD(T)": 12.58}, {"member": "e⁻ + HfCl3I → HfCl2I⁺ + Cl + 2 e⁻", "ωB97M-V": 12.85, "PBE0-D3(BJ)": 12.75, "r²SCAN-D4": 12.84, "B2GP-PLYP-D3(BJ)": 12.8, "CCSD(T)": 12.8}, {"member": "e⁻ + VCl3I → VCl2I⁺ + Cl + 2 e⁻", "ωB97M-V": 12.1, "PBE0-D3(BJ)": 12.04, "r²SCAN-D4": 12.05, "B2GP-PLYP-D3(BJ)": 11.9, "CCSD(T)": 11.96}, {"member": "e⁻ + TaCl3I → TaCl2I⁺ + Cl + 2 e⁻", "ωB97M-V": 11.85, "PBE0-D3(BJ)": 11.77, "r²SCAN-D4": 11.76, "B2GP-PLYP-D3(BJ)": 11.72, "CCSD(T)": 11.67}, {"member": "e⁻ + MoCl3I → MoCl2I⁺ + Cl + 2 e⁻", "ωB97M-V": 12.19, "PBE0-D3(BJ)": 12.15, "r²SCAN-D4": 12.18, "B2GP-PLYP-D3(BJ)": 12.07, "CCSD(T)": 12.04}, {"member": "e⁻ + CCl3I → CCl2I⁺ + Cl + 2 e⁻", "note": "It's within the check.", "ωB97M-V": 10.68, "PBE0-D3(BJ)": 10.59, "r²SCAN-D4": 10.47, "B2GP-PLYP-D3(BJ)": 10.54, "CCSD(T)": 10.67}, {"member": "e⁻ + SiCl3I → SiCl2I⁺ + Cl + 2 e⁻", "ωB97M-V": 12.14, "PBE0-D3(BJ)": 12.11, "r²SCAN-D4": 12.11, "B2GP-PLYP-D3(BJ)": 12.02, "CCSD(T)": 12.1}, {"member": "e⁻ + GeCl3I → GeCl2I⁺ + Cl + 2 e⁻", "ωB97M-V": 11.82, "PBE0-D3(BJ)": 11.78, "r²SCAN-D4": 11.8, "B2GP-PLYP-D3(BJ)": 11.73, "CCSD(T)": 11.79}, {"member": "e⁻ + SnCl3I → SnCl2I⁺ + Cl + 2 e⁻", "ωB97M-V": 11.8, "PBE0-D3(BJ)": 11.72, "r²SCAN-D4": 11.78, "B2GP-PLYP-D3(BJ)": 11.69, "CCSD(T)": 11.76}], "agreement": {"margin": 0.05, "all methods": {"on_each_member's_sign": {"agree": 10, "disagree": 0}, "on_each_pair's_order": {"agree": 39, "disagree": 1, "too_close_to_tell": 5}}, "PBE0-D3(BJ) against ωB97M-V": {"on_each_member's_sign": {"agree": 10, "disagree": 0}, "on_each_pair's_order": {"agree": 39, "disagree": 0, "too_close_to_tell": 6}, "mean_difference": -0.067, "mean_absolute_difference_as_percent_of_the_mean_size": 0.6, "mean_absolute_difference_in_changes_between_members_as_percent_of_their_mean_size": 4.7}, "r²SCAN-D4 against ωB97M-V": {"on_each_member's_sign": {"agree": 10, "disagree": 0}, "on_each_pair's_order": {"agree": 39, "disagree": 0, "too_close_to_tell": 6}, "mean_difference": -0.051, "mean_absolute_difference_as_percent_of_the_mean_size": 0.4, "mean_absolute_difference_in_changes_between_members_as_percent_of_their_mean_size": 9.1}, "B2GP-PLYP-D3(BJ) against ωB97M-V": {"on_each_member's_sign": {"agree": 10, "disagree": 0}, "on_each_pair's_order": {"agree": 39, "disagree": 0, "too_close_to_tell": 6}, "mean_difference": -0.112, "mean_absolute_difference_as_percent_of_the_mean_size": 0.9, "mean_absolute_difference_in_changes_between_members_as_percent_of_their_mean_size": 7.7}, "CCSD(T) against ωB97M-V": {"on_each_member's_sign": {"agree": 10, "disagree": 0}, "on_each_pair's_order": {"agree": 39, "disagree": 0, "too_close_to_tell": 6}, "mean_difference": -0.071, "mean_absolute_difference_as_percent_of_the_mean_size": 0.6, "mean_absolute_difference_in_changes_between_members_as_percent_of_their_mean_size": 10.1}}}, {"quantity": "the threshold at 0 K of dissociative attachment, with the electron on what remains, in eV", "methods_and_checks": ["A threshold is the least energy that an electron has to bring for the parts at rest, with no barrier or resonance calculated, and a negative one means that the step gives out energy. Single points in PySCF, in a triple-zeta basis with diffuse functions (quadruple zeta for CCSD(T)), on ωB97X-D3(BJ) structures, with a shared spin–orbit shift and, unless the value is vertical, zero-point energy. A member may never have been made. Each ion has the lowest form that any start reached. Other isomers weren't searched for, and may lie lower. Thresholds of attachment aren't checked against measurements."], "members": [{"member": "e⁻ + TiCl3I → TiCl2I⁻ + Cl", "note": "ωB97M-V is 0.65 eV from CCSD(T) for this value, so the main value is unsure. CCSD(T) is unsure, since its triples move it by 1.11 eV for this value.", "ωB97M-V": 1.17, "PBE0-D3(BJ)": 1.55, "r²SCAN-D4": 2.11, "B2GP-PLYP-D3(BJ)": 1.92, "CCSD(T)": 1.83}, {"member": "e⁻ + ZrCl3I → ZrCl2I⁻ + Cl", "note": "The singlet of ZrCl2I⁻ lies too close to its triplet to be sure of its spin.", "ωB97M-V": 3.23, "PBE0-D3(BJ)": 3.28, "r²SCAN-D4": 3.39, "B2GP-PLYP-D3(BJ)": 3.48, "CCSD(T)": 3.36}, {"member": "e⁻ + HfCl3I → HfCl2I⁻ + Cl", "ωB97M-V": 3.83, "PBE0-D3(BJ)": 3.95, "r²SCAN-D4": 4.1, "B2GP-PLYP-D3(BJ)": 3.91, "CCSD(T)": 3.72}, {"member": "e⁻ + VCl3I → VCl2I⁻ + Cl", "note": "ωB97M-V is 0.69 eV from CCSD(T) for this value, so the main value is unsure. CCSD(T) is unsure, since its triples move it by 1.39 eV for this value.", "ωB97M-V": -0.42, "PBE0-D3(BJ)": 0.01, "r²SCAN-D4": 0.69, "B2GP-PLYP-D3(BJ)": 0.41, "CCSD(T)": 0.26}, {"member": "e⁻ + TaCl3I → TaCl2I⁻ + Cl", "ωB97M-V": 2.79, "PBE0-D3(BJ)": 2.82, "r²SCAN-D4": 2.97, "B2GP-PLYP-D3(BJ)": 3.02, "CCSD(T)": 2.78}, {"member": "e⁻ + MoCl3I → MoCl2I⁻ + Cl", "note": "CCSD(T) is unsure, since its triples move it by 0.64 eV for this value.", "ωB97M-V": 0.61, "PBE0-D3(BJ)": 0.89, "r²SCAN-D4": 1.22, "B2GP-PLYP-D3(BJ)": 1.03, "CCSD(T)": 0.74}, {"member": "e⁻ + CCl3I → CCl2I⁻ + Cl", "ωB97M-V": 0.75, "PBE0-D3(BJ)": 0.74, "r²SCAN-D4": 0.56, "B2GP-PLYP-D3(BJ)": 0.69, "CCSD(T)": 0.63}, {"member": "e⁻ + SiCl3I → SiCl2I⁻ + Cl", "ωB97M-V": 1.44, "PBE0-D3(BJ)": 1.48, "r²SCAN-D4": 1.55, "B2GP-PLYP-D3(BJ)": 1.47, "CCSD(T)": 1.47}, {"member": "e⁻ + GeCl3I → GeCl2I⁻ + Cl", "ωB97M-V": -0.19, "PBE0-D3(BJ)": -0.12, "r²SCAN-D4": -0.12, "B2GP-PLYP-D3(BJ)": -0.12, "CCSD(T)": -0.11}, {"member": "e⁻ + SnCl3I → SnCl2I⁻ + Cl", "ωB97M-V": -0.52, "PBE0-D3(BJ)": -0.5, "r²SCAN-D4": -0.5, "B2GP-PLYP-D3(BJ)": -0.6, "CCSD(T)": -0.52}], "agreement": {"margin": 0.05, "all methods": {"on_each_member's_sign": {"agree": 9, "disagree": 1}, "on_each_pair's_order": {"agree": 41, "disagree": 4}}, "PBE0-D3(BJ) against ωB97M-V": {"on_each_member's_sign": {"agree": 9, "disagree": 0, "too_close_to_tell": 1}, "on_each_pair's_order": {"agree": 42, "disagree": 3}, "mean_difference": 0.141, "mean_absolute_difference_as_percent_of_the_mean_size": 9.6, "mean_absolute_difference_in_changes_between_members_as_percent_of_their_mean_size": 9.7}, "r²SCAN-D4 against ωB97M-V": {"on_each_member's_sign": {"agree": 9, "disagree": 1}, "on_each_pair's_order": {"agree": 41, "disagree": 4}, "mean_difference": 0.328, "mean_absolute_difference_as_percent_of_the_mean_size": 24.5, "mean_absolute_difference_in_changes_between_members_as_percent_of_their_mean_size": 25.9}, "B2GP-PLYP-D3(BJ) against ωB97M-V": {"on_each_member's_sign": {"agree": 9, "disagree": 1}, "on_each_pair's_order": {"agree": 42, "disagree": 3}, "mean_difference": 0.252, "mean_absolute_difference_as_percent_of_the_mean_size": 18.7, "mean_absolute_difference_in_changes_between_members_as_percent_of_their_mean_size": 20.0}, "CCSD(T) against ωB97M-V": {"on_each_member's_sign": {"agree": 9, "disagree": 1}, "on_each_pair's_order": {"agree": 42, "disagree": 3}, "mean_difference": 0.147, "mean_absolute_difference_as_percent_of_the_mean_size": 13.0, "mean_absolute_difference_in_changes_between_members_as_percent_of_their_mean_size": 16.6}}}]}